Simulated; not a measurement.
{"formula": "MgTe", "space_group": "P6_3mc", "property": "refractive index and optical absorption", "method": {"name": "r²SCAN+rVV10 by independent particles, moved to HSE06's gap, without excitons, local fields, phonons or spin–orbit coupling", "program": "dft", "known_error": "In our tests on 54 crystals with direct gaps over 1.2 eV, it missed the refractive index measured below the gap by 3% on average, while Abbe numbers were about a quarter too high, and absorption near the edge was often only half the measured."}, "notes": ["The onsets share the error of HSE06's gap. In our tests on 150 semiconductors to which it gave 1 to 4 eV, HSE06 missed the measured gap by 0.3 eV on average, and was up to about 1 eV too narrow in ionic ones.", "The remaining notes are on the crystal's structure and ground state.", "The gap in r²SCAN+rVV10 is typically 20 to 30% too narrow, by our tests.", "With spin–orbit coupling a gap in r²SCAN+rVV10 is usually too narrow, so it needn't be nearer the real one than the gap without."], "caution": "Some of these results are doubtful; see the notes after them.", "structure": {"cell": {"a": 4.559, "c": 7.426}, "sites": [["Mg", "2b", "1/3", "2/3", 0], ["Te", "2b", "1/3", "2/3", 0.3762]], "relaxed_in": "r²SCAN+rVV10", "starting_structure": "a measured one from the Crystallography Open Database"}, "values": {"refractive_index_at_long_wavelengths": 2.27, "electronic_permittivity": 5.17, "refractive_index_at_589_nm": 2.41, "refractive_index_at_589_nm_by_polarisation": {"across c": 2.4, "along c": 2.43}, "birefringence_at_long_wavelengths": 0.017, "birefringence_at_589_nm": 0.022, "abbe_number": 13, "onset_of_direct_absorption_at_1_per_μm_eV": 3.4, "onset_above_band_gap_eV": 0.03, "onset_of_direct_absorption_at_10_per_μm_eV": 4.34, "direct_absorption_at_589_nm_per_μm": 0, "efficiency_of_an_ideal_solar_cell_0.5_μm_thick_by_direct_absorption_percent": 1.6}, "ground_state": {"method": "r²SCAN+rVV10", "program": "dft", "energy_above_hull_meV_per_atom": 0, "magnetic_order": "none"}, "notes_on_the_results": {"notes": ["Every transition is moved up by 0.22 eV, which makes the least direct gap 3.38 eV, as in HSE06. That is also its band gap.", "The transition across r²SCAN+rVV10's least direct gap, at Γ, is allowed: its Kane energy 2|p|²/m is 14 eV, as a mean over polarisations (13 across c and 15 along c). That is summed over the 3 transitions within about 0.03 eV of the lowest.", "The polarisations' onsets lie close together: their spread, from where one reaches 1 per μm to where all do, is 0.01 eV.", "Up to 10 eV, the mean ε₂, smoothed, has peaks of 17 at 5.2 eV and 11 at 6.0 eV.", "Spin–orbit coupling, which is left out, narrows the least direct gap by 0.29 eV, and may move the onsets by as much."]}, "run_times": {"this_property": ["HSE06 single point with band energies (4 atoms, 48 k-points, bands at 3 k-points): 8 s on 16 vCPUs (AMD EPYC).", "r²SCAN+rVV10 single point with independent-particle optics, 2 runs (4 atoms, 144 k-points): 5 s (1 k-point for the optics, 11 empty bands) and 28 s (24 empty bands) on 4 vCPUs (AMD EPYC).", "Together these used 4.3 vCPU-minutes."]}}